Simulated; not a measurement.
{"material": "Al₀.₂₅Ga₀.₇₅As₀.₇₅P₀.₂₅/ZnS₀.₅₆₂₅Se₀.₁₈₇₅Te₀.₂₅ on GaAs(110)", "family": "junctions between semiconductors of different families", "design": {"substrate": "GaAs", "face": "110", "first": "Al0.25Ga0.75As0.75P0.25", "second": "ZnS0.5625Se0.1875Te0.25"}, "junction": "Al₀.₂₅Ga₀.₇₅As₀.₇₅P₀.₂₅/ZnS₀.₅₆₂₅Se₀.₁₈₇₅Te₀.₂₅ on GaAs(110)", "substrate": "GaAs", "face": "110", "method": "VASP. Each layer is strained to the substrate's lattice and relaxed in r²SCAN+rVV10. Its band edges are HSE06's, plus the shift that spin–orbit coupling gives the valence edge in r²SCAN. A superlattice of the two, relaxed in r²SCAN, lines them up. An alloy's conduction edge is the centre of its lowest unfolded valley. Its valence edge comes from the centre of its cell's three top levels, split again by the standard three-band formula, with its parents' calculated splitting under this strain and the cell's own strength of spin–orbit coupling.", "check_against_measurements": {"summary": "Against 14 measured junctions between families, the barrier for holes missed by 0.38 eV on average and by up to 0.75. Ten have germanium or its tin alloy as one side, six of them from one laboratory, and all ten steps came out too large in size. Only two join a III–V to a II–VI, and both came out about 0.2 eV too small. The other two, with silicon and copper chloride, came out 0.6 eV too small, and silicon-rich layers were left out of these rules after that was seen. Ten were measured on (001), where the offset depends on the interface's make-up, and all were calculated on (110). Barriers for electrons missed by 0.34 on average, their changes were no better than predicting none, and the gaps weren't scored.", "properties": {"barrier for holes": {"bar": "missed, with values 0.38 eV off on average against a bar of 0.34, though its error in a change is 0.17 where predicting no change has 0.49", "least_change_taken_as_resolved": "0.65 eV"}}, "failed": {"barrier for electrons": "an error in a change of 0.34 eV, against a bar of 0.17 and 0.33 for predicting no change"}}, "limits": "The atoms are at rest and the interfaces abrupt. Each layer is taken as coherent and uniform, whether or not it could be grown so. This method's gaps are mostly too small, by up to about 0.3 eV in cubic III–V compounds, 0.5 in cubic II–VI ones and 0.9 in ZnO, so it can close a narrow gap that is really open. Real interfaces between families mix and dope each other, which is left out. Against the centre of the top levels in cells of 256 atoms, in r²SCAN without spin–orbit coupling, an alloy's valence edge was mostly within 0.04 eV, but up to 0.12 too low in alloys of very unlike anions, whose highest, partly localised level lay up to 0.18 above it. The small cell also mixes the valleys, so the conduction edge can lie 0.3 eV above the cell's lowest level, and is then uncertain by about 0.1.", "definition": "A barrier is the step in energy that a carrier meets in passing from the first layer into the second, as the mean of the superlattice's two interfaces. For electrons it is the second layer's conduction edge less the first's, and for holes the first layer's valence edge less the second's.", "barriers_eV": {"HSE06": {"electrons": -0.148, "holes": 0.577}, "HSE06 with spin–orbit coupling": {"electrons": -0.148, "holes": 0.509}}, "alignment_as_calculated": "of type II, with electrons in the second layer and holes in the first, whose edges lie 1.62 eV apart, though its smaller barrier is near enough to zero for the method's error to change the type", "first_layer": {"material": "Al0.25Ga0.75As0.75P0.25", "cell": "one special quasirandom structure of 32 atoms", "unstrained_a_by_Vegards_law_A": 5.602, "mean_strain_in_plane_percent": 0.87, "strain_along_growth_axis_percent": -0.48, "mean_tensile_stress_in_plane_GPa": 1.5, "mean_bond_lengths_A": {"Al–As": 2.45, "Al–P": 2.394, "Ga–As": 2.453, "Ga–P": 2.388}, "band_gap_eV": {"HSE06": 1.834, "HSE06 with spin–orbit coupling": 1.772}, "HSE06_valleys_above_conduction_edge_eV": {"Γ": [0.0], "L": [0.13, 0.13, 0.26, 0.25], "X": [0.17, 0.17, 0.18], "Δ": [0.19, 0.19, 0.21]}, "splitting_of_top_two_valence_bands_from_its_parents_under_this_strain_eV": 0.07, "small_cells_own_highest_level_above_the_valence_edge_eV": 0.004, "structure_before_relaxing": {"cell_A": [[7.992, 0.0, 0.0], [0.0, 11.302, 0.0], [0.0, 0.0, 7.881]], "symbols": ["Ga", "P", "Ga", "P", "Ga", "As", "Ga", "As", "Ga", "P", "Ga", "As", "Al", "As", "Ga", "As", "Ga", "As", "Ga", "P", "Ga", "As", "Ga", "As", "Al", "As", "Al", "As", "Ga", "As", "Al", "As"], "positions_A": [[0.0, 0.0, 0.985], [0.0, 1.413, 2.955], [1.998, 2.826, 2.955], [1.998, 4.238, 0.985], [0.0, 0.0, 4.926], [0.0, 1.413, 6.896], [1.998, 2.826, 6.896], [1.998, 4.238, 4.926], [0.0, 5.651, 0.985], [0.0, 7.064, 2.955], [1.998, 8.476, 2.955], [1.998, 9.889, 0.985], [0.0, 5.651, 4.926], [0.0, 7.064, 6.896], [1.998, 8.476, 6.896], [1.998, 9.889, 4.926], [3.996, 0.0, 0.985], [3.996, 1.413, 2.955], [5.994, 2.826, 2.955], [5.994, 4.238, 0.985], [3.996, 0.0, 4.926], [3.996, 1.413, 6.896], [5.994, 2.826, 6.896], [5.994, 4.238, 4.926], [3.996, 5.651, 0.985], [3.996, 7.064, 2.955], [5.994, 8.476, 2.955], [5.994, 9.889, 0.985], [3.996, 5.651, 4.926], [3.996, 7.064, 6.896], [5.994, 8.476, 6.896], [5.994, 9.889, 4.926]]}, "structure_after_relaxing": {"cell_A": [[7.992, 0.0, 0.0], [0.0, 11.302, 0.0], [0.0, 0.0, 7.884]], "symbols": ["Ga", "P", "Ga", "P", "Ga", "As", "Ga", "As", "Ga", "P", "Ga", "As", "Al", "As", "Ga", "As", "Ga", "As", "Ga", "P", "Ga", "As", "Ga", "As", "Al", "As", "Al", "As", "Ga", "As", "Al", "As"], "positions_A": [[0.0, 0.036, 1.027], [0.0, 1.441, 2.94], [1.952, 2.819, 2.913], [1.981, 4.239, 1.003], [0.001, 0.056, 4.881], [0.001, 1.441, 6.91], [1.989, 2.866, 6.946], [1.981, 4.24, 4.914], [0.002, 5.607, 1.026], [-0.0, 7.044, 2.94], [1.955, 8.425, 2.95], [1.984, 9.895, 1.0], [0.004, 5.681, 4.883], [-0.003, 7.045, 6.912], [1.99, 8.469, 6.905], [1.983, 9.896, 4.913], [3.996, -0.012, 0.996], [3.995, 1.444, 2.942], [6.039, 2.819, 2.913], [6.008, 4.242, 1.003], [3.996, 0.01, 4.919], [3.995, 1.442, 6.916], [6.003, 2.866, 6.946], [6.011, 4.243, 4.914], [3.991, 5.556, 0.997], [3.997, 7.047, 2.936], [6.039, 8.428, 2.95], [6.008, 9.896, 1.001], [3.993, 5.633, 4.918], [3.998, 7.042, 6.92], [6.001, 8.477, 6.905], [6.011, 9.898, 4.912]]}}, "second_layer": {"material": "ZnS0.5625Se0.1875Te0.25", "cell": "one special quasirandom structure of 32 atoms", "unstrained_a_by_Vegards_law_A": 5.602, "mean_strain_in_plane_percent": 0.87, "strain_along_growth_axis_percent": -0.55, "mean_tensile_stress_in_plane_GPa": 1.3, "mean_bond_lengths_A": {"Zn–S": 2.364, "Zn–Se": 2.467, "Zn–Te": 2.591}, "band_gap_eV": {"HSE06": 2.263, "HSE06 with spin–orbit coupling": 2.132}, "HSE06_valleys_above_conduction_edge_eV": {"Γ": [0.0], "L": [1.07, 1.08, 1.18, 1.18], "X": [1.21, 1.21, 1.15], "Δ": [1.33, 1.32, 1.26]}, "splitting_of_top_two_valence_bands_from_its_parents_under_this_strain_eV": 0.062, "small_cells_own_highest_level_above_the_valence_edge_eV": 0.183, "structure_before_relaxing": {"cell_A": [[7.992, 0.0, 0.0], [0.0, 11.302, 0.0], [0.0, 0.0, 7.881]], "symbols": ["Zn", "S", "Zn", "S", "Zn", "Te", "Zn", "Se", "Zn", "Se", "Zn", "S", "Zn", "Te", "Zn", "Se", "Zn", "S", "Zn", "S", "Zn", "S", "Zn", "S", "Zn", "S", "Zn", "S", "Zn", "Te", "Zn", "Te"], "positions_A": [[0.0, 0.0, 0.985], [0.0, 1.413, 2.955], [1.998, 2.826, 2.955], [1.998, 4.238, 0.985], [0.0, 0.0, 4.926], [0.0, 1.413, 6.896], [1.998, 2.826, 6.896], [1.998, 4.238, 4.926], [0.0, 5.651, 0.985], [0.0, 7.064, 2.955], [1.998, 8.476, 2.955], [1.998, 9.889, 0.985], [0.0, 5.651, 4.926], [0.0, 7.064, 6.896], [1.998, 8.476, 6.896], [1.998, 9.889, 4.926], [3.996, 0.0, 0.985], [3.996, 1.413, 2.955], [5.994, 2.826, 2.955], [5.994, 4.238, 0.985], [3.996, 0.0, 4.926], [3.996, 1.413, 6.896], [5.994, 2.826, 6.896], [5.994, 4.238, 4.926], [3.996, 5.651, 0.985], [3.996, 7.064, 2.955], [5.994, 8.476, 2.955], [5.994, 9.889, 0.985], [3.996, 5.651, 4.926], [3.996, 7.064, 6.896], [5.994, 8.476, 6.896], [5.994, 9.889, 4.926]]}, "structure_after_relaxing": {"cell_A": [[7.992, 0.0, 0.0], [0.0, 11.302, 0.0], [0.0, 0.0, 7.879]], "symbols": ["Zn", "S", "Zn", "S", "Zn", "Te", "Zn", "Se", "Zn", "Se", "Zn", "S", "Zn", "Te", "Zn", "Se", "Zn", "S", "Zn", "S", "Zn", "S", "Zn", "S", "Zn", "S", "Zn", "S", "Zn", "Te", "Zn", "Te"], "positions_A": [[-0.008, -0.101, 1.137], [0.001, 1.476, 2.884], [2.007, 2.727, 2.881], [2.036, 4.182, 1.058], [0.093, 0.096, 4.734], [0.004, 1.459, 6.927], [2.149, 2.913, 6.977], [2.029, 4.185, 4.865], [0.011, 5.408, 1.07], [0.006, 7.021, 2.912], [2.081, 8.428, 2.884], [2.032, 9.961, 1.062], [-0.079, 5.499, 4.832], [0.015, 7.026, 6.93], [2.004, 8.698, 6.963], [2.044, 9.954, 4.851], [3.995, 0.048, 1.016], [3.99, 1.462, 2.914], [5.977, 2.766, 2.937], [5.958, 4.178, 1.045], [3.919, 0.238, 4.922], [3.993, 1.468, 6.948], [5.848, 2.935, 6.901], [5.949, 4.169, 4.856], [3.987, 5.493, 1.13], [3.987, 7.017, 2.898], [5.911, 8.358, 2.816], [5.953, 9.969, 1.089], [4.059, 5.591, 4.747], [3.99, 7.029, 6.919], [5.999, 8.63, 7.089], [5.963, 9.947, 4.873]]}}, "superlattice_before_relaxing": {"cell_A": [[7.992, 0.0, 0.0], [0.0, 11.302, 0.0], [0.0, 0.0, 31.527]], "symbols": ["Ga", "P", "Ga", "P", "Ga", "As", "Ga", "As", "Ga", "P", "Ga", "As", "Al", "As", "Ga", "As", "Ga", "As", "Ga", "P", "Ga", "As", "Ga", "As", "Al", "As", "Al", "As", "Ga", "As", "Al", "As", "Ga", "P", "Ga", "P", "Ga", "As", "Ga", "As", "Ga", "P", "Ga", "As", "Al", "As", "Ga", "As", "Ga", "As", "Ga", "P", "Ga", "As", "Ga", "As", "Al", "As", "Al", "As", "Ga", "As", "Al", "As", "Zn", "S", "Zn", "S", "Zn", "Te", "Zn", "Se", "Zn", "Se", "Zn", "S", "Zn", "Te", "Zn", "Se", "Zn", "S", "Zn", "S", "Zn", "S", "Zn", "S", "Zn", "S", "Zn", "S", "Zn", "Te", "Zn", "Te", "Zn", "S", "Zn", "S", "Zn", "Te", "Zn", "Se", "Zn", "Se", "Zn", "S", "Zn", "Te", "Zn", "Se", "Zn", "S", "Zn", "S", "Zn", "S", "Zn", "S", "Zn", "S", "Zn", "S", "Zn", "Te", "Zn", "Te"], "positions_A": [[0.0, 0.036, 1.027], [0.0, 1.441, 2.94], [1.952, 2.819, 2.913], [1.981, 4.239, 1.003], [0.001, 0.056, 4.881], [0.001, 1.441, 6.91], [1.989, 2.866, 6.946], [1.981, 4.24, 4.914], [0.002, 5.607, 1.026], [7.991, 7.044, 2.94], [1.955, 8.425, 2.95], [1.984, 9.895, 1.0], [0.004, 5.681, 4.883], [7.988, 7.045, 6.912], [1.99, 8.469, 6.905], [1.983, 9.896, 4.913], [3.996, 11.29, 0.996], [3.995, 1.444, 2.942], [6.039, 2.819, 2.913], [6.008, 4.242, 1.003], [3.996, 0.01, 4.919], [3.995, 1.442, 6.916], [6.003, 2.866, 6.946], [6.011, 4.243, 4.914], [3.991, 5.556, 0.997], [3.997, 7.047, 2.936], [6.039, 8.428, 2.95], [6.008, 9.896, 1.001], [3.993, 5.633, 4.918], [3.998, 7.042, 6.92], [6.001, 8.477, 6.905], [6.011, 9.898, 4.912], [0.0, 0.036, 8.912], [0.0, 1.441, 10.825], [1.952, 2.819, 10.797], [1.981, 4.239, 8.887], [0.001, 0.056, 12.765], [0.001, 1.441, 14.794], [1.989, 2.866, 14.83], [1.981, 4.24, 12.799], [0.002, 5.607, 8.91], [7.991, 7.044, 10.824], [1.955, 8.425, 10.834], [1.984, 9.895, 8.884], [0.004, 5.681, 12.767], [7.988, 7.045, 14.796], [1.99, 8.469, 14.789], [1.983, 9.896, 12.797], [3.996, 11.29, 8.881], [3.995, 1.444, 10.826], [6.039, 2.819, 10.797], [6.008, 4.242, 8.887], [3.996, 0.01, 12.803], [3.995, 1.442, 14.8], [6.003, 2.866, 14.83], [6.011, 4.243, 12.799], [3.991, 5.556, 8.882], [3.997, 7.047, 10.82], [6.039, 8.428, 10.834], [6.008, 9.896, 8.886], [3.993, 5.633, 12.802], [3.998, 7.042, 14.804], [6.001, 8.477, 14.789], [6.011, 9.898, 12.796], [7.984, 11.201, 16.905], [0.001, 1.476, 18.653], [2.007, 2.727, 18.65], [2.036, 4.182, 16.826], [0.093, 0.096, 20.502], [0.004, 1.459, 22.696], [2.149, 2.913, 22.746], [2.029, 4.185, 20.633], [0.011, 5.408, 16.839], [0.006, 7.021, 18.681], [2.081, 8.428, 18.652], [2.032, 9.961, 16.831], [7.913, 5.499, 20.601], [0.015, 7.026, 22.699], [2.004, 8.698, 22.732], [2.044, 9.954, 20.62], [3.995, 0.048, 16.784], [3.99, 1.462, 18.683], [5.977, 2.766, 18.705], [5.958, 4.178, 16.814], [3.919, 0.238, 20.691], [3.993, 1.468, 22.717], [5.848, 2.935, 22.669], [5.949, 4.169, 20.624], [3.987, 5.493, 16.898], [3.987, 7.017, 18.666], [5.911, 8.358, 18.585], [5.953, 9.969, 16.858], [4.059, 5.591, 20.516], [3.99, 7.029, 22.688], [5.999, 8.63, 22.858], [5.963, 9.947, 20.642], [7.984, 11.201, 24.784], [0.001, 1.476, 26.532], [2.007, 2.727, 26.529], [2.036, 4.182, 24.705], [0.093, 0.096, 28.382], [0.004, 1.459, 30.575], [2.149, 2.913, 30.625], [2.029, 4.185, 28.512], [0.011, 5.408, 24.718], [0.006, 7.021, 26.56], [2.081, 8.428, 26.532], [2.032, 9.961, 24.71], [7.913, 5.499, 28.48], [0.015, 7.026, 30.578], [2.004, 8.698, 30.611], [2.044, 9.954, 28.499], [3.995, 0.048, 24.663], [3.99, 1.462, 26.562], [5.977, 2.766, 26.584], [5.958, 4.178, 24.693], [3.919, 0.238, 28.57], [3.993, 1.468, 30.596], [5.848, 2.935, 30.549], [5.949, 4.169, 28.503], [3.987, 5.493, 24.777], [3.987, 7.017, 26.545], [5.911, 8.358, 26.464], [5.953, 9.969, 24.737], [4.059, 5.591, 28.395], [3.99, 7.029, 30.567], [5.999, 8.63, 30.737], [5.963, 9.947, 28.521]]}, "superlattice_after_relaxing": {"cell_A": [[7.992, 0.0, 0.0], [0.0, 11.302, 0.0], [0.0, 0.0, 31.527]], "symbols": ["Ga", "P", "Ga", "P", "Ga", "As", "Ga", "As", "Ga", "P", "Ga", "As", "Al", "As", "Ga", "As", "Ga", "As", "Ga", "P", "Ga", "As", "Ga", "As", "Al", "As", "Al", "As", "Ga", "As", "Al", "As", "Ga", "P", "Ga", "P", "Ga", "As", "Ga", "As", "Ga", "P", "Ga", "As", "Al", "As", "Ga", "As", "Ga", "As", "Ga", "P", "Ga", "As", "Ga", "As", "Al", "As", "Al", "As", "Ga", "As", "Al", "As", "Zn", "S", "Zn", "S", "Zn", "Te", "Zn", "Se", "Zn", "Se", "Zn", "S", "Zn", "Te", "Zn", "Se", "Zn", "S", "Zn", "S", "Zn", "S", "Zn", "S", "Zn", "S", "Zn", "S", "Zn", "Te", "Zn", "Te", "Zn", "S", "Zn", "S", "Zn", "Te", "Zn", "Se", "Zn", "Se", "Zn", "S", "Zn", "Te", "Zn", "Se", "Zn", "S", "Zn", "S", "Zn", "S", "Zn", "S", "Zn", "S", "Zn", "S", "Zn", "Te", "Zn", "Te"], "positions_A": [[0.001, 0.041, 1.198], [0.003, 1.51, 3.038], [1.958, 2.874, 3.001], [2.006, 4.258, 1.102], [0.004, 0.115, 4.96], [0.004, 1.51, 6.971], [1.993, 2.932, 7.003], [1.981, 4.316, 4.984], [0.006, 5.551, 1.202], [7.995, 7.128, 2.99], [1.97, 8.511, 2.964], [1.996, 9.974, 0.994], [0.007, 5.764, 4.939], [7.989, 7.117, 6.967], [1.994, 8.534, 6.96], [1.982, 9.953, 4.957], [3.992, 11.382, 1.021], [3.998, 1.514, 2.98], [6.039, 2.878, 2.97], [5.99, 4.259, 1.052], [4.0, 0.054, 4.949], [3.997, 1.503, 6.943], [6.004, 2.932, 6.993], [6.017, 4.316, 4.965], [3.994, 5.538, 1.189], [4.005, 7.135, 3.014], [6.035, 8.515, 3.007], [5.99, 9.986, 1.068], [3.996, 5.704, 4.985], [4.002, 7.111, 6.983], [6.002, 8.543, 6.977], [6.019, 9.956, 4.985], [0.002, 0.101, 8.963], [0.003, 1.517, 10.861], [1.955, 2.895, 10.848], [1.985, 4.308, 8.939], [-0.001, 0.129, 12.786], [0.002, 1.426, 14.844], [1.999, 2.821, 14.782], [1.98, 4.32, 12.852], [0.004, 5.67, 8.951], [7.992, 7.105, 10.858], [1.957, 8.484, 10.895], [1.987, 9.962, 8.943], [0.002, 5.775, 12.816], [7.978, 7.114, 14.843], [1.997, 8.497, 14.825], [1.982, 9.968, 12.859], [3.998, 11.362, 8.922], [3.996, 1.517, 10.868], [6.04, 2.895, 10.85], [6.008, 4.309, 8.936], [4.002, 0.07, 12.836], [3.996, 1.422, 14.87], [5.994, 2.823, 14.808], [6.014, 4.316, 12.864], [3.994, 5.621, 8.934], [4.001, 7.109, 10.867], [6.041, 8.488, 10.897], [6.009, 9.964, 8.954], [3.996, 5.717, 12.861], [4.01, 7.113, 14.86], [5.998, 8.543, 14.846], [6.016, 9.964, 12.855], [8.006, 11.211, 16.73], [-0.0, 1.411, 18.566], [2.001, 2.685, 18.574], [2.004, 4.164, 16.73], [0.089, 0.036, 20.423], [-0.002, 1.386, 22.635], [2.14, 2.843, 22.693], [2.027, 4.113, 20.574], [0.008, 5.499, 16.649], [0.007, 6.938, 18.635], [2.07, 8.337, 18.641], [2.009, 9.837, 16.803], [7.911, 5.421, 20.545], [0.011, 6.955, 22.645], [1.997, 8.631, 22.674], [2.042, 9.897, 20.572], [3.977, -0.062, 16.785], [3.984, 1.399, 18.663], [5.976, 2.711, 18.651], [5.981, 4.168, 16.77], [3.917, 0.186, 20.664], [3.992, 1.407, 22.685], [5.848, 2.872, 22.626], [5.946, 4.1, 20.576], [3.98, 5.54, 16.694], [3.98, 6.93, 18.602], [5.915, 8.256, 18.53], [5.982, 9.843, 16.753], [4.057, 5.519, 20.455], [3.986, 6.963, 22.629], [5.999, 8.564, 22.778], [5.956, 9.885, 20.557], [7.976, 11.14, 24.735], [0.001, 1.4, 26.498], [2.01, 2.656, 26.483], [2.031, 4.114, 24.655], [0.088, 0.02, 28.362], [0.006, 1.478, 30.519], [2.142, 2.962, 30.686], [2.035, 4.101, 28.468], [0.011, 5.354, 24.678], [0.005, 6.954, 26.535], [2.079, 8.365, 26.466], [2.025, 9.894, 24.647], [7.916, 5.383, 28.429], [0.013, 6.952, 30.512], [1.982, 8.654, 30.517], [2.05, 9.898, 28.415], [3.99, -0.024, 24.619], [3.992, 1.39, 26.517], [5.978, 2.695, 26.53], [5.958, 4.116, 24.645], [3.922, 0.19, 28.545], [3.99, 1.47, 30.557], [5.853, 2.988, 30.592], [5.946, 4.09, 28.446], [3.983, 5.432, 24.724], [3.986, 6.951, 26.502], [5.91, 8.297, 26.404], [5.951, 9.896, 24.666], [4.059, 5.497, 28.335], [3.984, 6.966, 30.506], [6.012, 8.573, 30.685], [5.954, 9.881, 28.463]]}, "run_times": ["r²SCAN+rVV10 relaxation of a strained layer in VASP, 2 runs (32 atoms): 1,605 to 2,722 s each on 16 vCPUs (AMD EPYC, Intel Xeon).", "r²SCAN and HSE06 levels of a strained layer in VASP, 2 runs (32 atoms): 1,185 to 1,736 s each on 16 vCPUs (AMD EPYC, Intel Xeon).", "r²SCAN levels of a strained layer, without and with spin–orbit coupling, in VASP, 2 runs (32 atoms): 622 to 956 s each on 16 vCPUs (AMD EPYC).", "r²SCAN relaxation of the superlattice in VASP (128 atoms): 4,125 s on 60 vCPUs (AMD EPYC)."]}